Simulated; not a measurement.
{"property": "binding energies and charge levels of a defect pair", "host": "diamond", "formula": "C", "space_group": "Fd-3m", "defect": "As on a site of C next to O on a site of C", "symbol": "As_C–O_C", "method": "The defects' values and the gaps are calculated by DFT, and not measured. The main ones are the hybrid HSE06's, with r²SCAN's beside them where those were obtained. The program is the DFT code, a plane-wave PAW code, at 420 eV, with one mean-value k-point in each supercell. In every functional the cell is held at r²SCAN's lattice, and the host's sites and the distances between them are r²SCAN's. At each charge r²SCAN relaxed many starts in the small cell (sites, bonds made or broken, spins and random moves), and the best of those in the main cell. HSE06 then relaxed the best few at the charges that might be stable, with further starts where a carrier might settle on one atom. In the main cell the lowest states' energies add r²SCAN's change from that k-point to a 2×2×2 mesh. Charged cells have Kumagai and Oba's correction (Phys. Rev. B 89, 195205), by our own code, with the static permittivity. Band edges are the perfect crystal's in the same functional, a hybrid's from a coarse mesh plus r²SCAN's change to a fine one, and they aren't shifted to the measured gap. As a check of the size, r²SCAN's lowest structures were relaxed again in the large cell. There is no spin–orbit coupling, dispersion term or vibrational energy. Each run's spin is collinear and fixed. Open shells with no net spin were tried only on dangling bonds in a covalent crystal, or where some moments had turned over by themselves. Holes on separate anions were mostly tried only with parallel spins, so their net spin is undecided.", "known_error": "Against 60 measured levels of pairs, most of them in Si and none a deep one in an oxide, this method's HSE06 missed by 0.09 eV on average and by at most 0.42, so close levels or spins may be in the wrong order, and 14 of the 60 came out metastable or at or beyond a band's edge. Against 18 measured binding energies HSE06 missed by 0.21 eV on average and by at most 0.74, nearly always binding too strongly. Other functionals' values weren't checked against measurements. Levels in wide-gap oxides and nitrides are probably less sure, since they move with the share of exact exchange. The large cell moved about 95% of r²SCAN's levels and bindings by 0.09 eV or less, though it tends to move a layered host's further. Searching 61 defects again, with three times the random moves, found a lower state in HSE06 for 5 of them, by 0.2 to 0.5 eV, and at 7 of 183 stable charges.", "definitions": "The two parts are nearest neighbours of their kinds of site, except where an atom has left its site and joins them, and an interstitial lies beside its partner or on an atom beside it. A binding energy is the separate parts' energy less the pair's, so it's positive where they attract. At a fixed charge the parts share it in the cheapest way that their counted states allow, which may leave a hole (h⁺) or an electron (e⁻) to the crystal. At a given Fermi level each has its own stable charge, and electrons come and go at that level. A neutral defect is the lowest of its neutral state and its charged ones with their carriers given to the crystal, at the band's edge or self-trapped. Each charge has the lowest sites, shape and spin that were found for it, so a level may join states on unlike sites. Levels are thermodynamic. Stable charges, structures and unlabelled values are HSE06's. A level at or just beyond an edge is of a localised state, and may lie inside the real gap, above all where HSE06's is too narrow. Another functional's values are for the same charges, from its own valence band, and may lie outside its own gap. They're left out where no such state was obtained in it, or its lowest isn't counted. A state isn't counted if a carrier has over 30% of its weight spread on the far half of the atoms, so shallow, hydrogen-like levels are missing, and such a donor or acceptor shows as charged across the gap. Nor is one in which the host breaks down at an extreme charge, by joining its anions with more holes than the parts bring or by further atoms leaving their sites, though most that have a milder charge's shape do count, as do most pairs with v_O at +2. Such states weren't searched in full. A state's energy is its cell's less the perfect cell's, with its electrons exchanged at the valence band's top and no reservoir for its atoms. Its nearest atoms are in Å from its middle. An atom's moment is the spin in its share of the cell, which can be a neighbour's dangling bond's. A small v is a vacancy.", "notes_with_values_in_HSE06_unless_they_name_another_method": ["Some of these results are doubtful; see the notes after them."], "band_gap_eV": {"HSE06": 5.3, "r2SCAN": 4.36}, "binding_energies": {"at_fixed_charge": [{"reaction": "As_C(+1) + O_C(+1) → As_C–O_C(+2)", "binding_eV": {"HSE06": -0.12, "r2SCAN": -0.11, "r2SCAN_in_the_large_cell": -0.11}}, {"reaction": "As_C(+1) + O_C(0) → As_C–O_C(+1)", "binding_eV": {"HSE06": 1.53, "r2SCAN": 1.36, "r2SCAN_in_the_large_cell": 1.39}}, {"reaction": "As_C(+1) + O_C(-1) → As_C–O_C(0)", "binding_eV": {"HSE06": 3.78, "r2SCAN": 3.67, "r2SCAN_in_the_large_cell": 3.67}}, {"reaction": "As_C(0) + O_C(-1) → As_C–O_C(-1)", "binding_eV": {"HSE06": 5.41, "r2SCAN": 5.02, "r2SCAN_in_the_large_cell": 4.96}}], "by_fermi_level_in_HSE06": [{"fermi_level": "the valence band's top", "reaction": "As_C(+1) + O_C(+2) + e⁻ → As_C–O_C(+2)", "binding_eV": {"HSE06": -0.45}}, {"fermi_level": "mid-gap", "reaction": "As_C(+1) + O_C(0) + e⁻ → As_C–O_C(0)", "binding_eV": {"HSE06": 2.32}}, {"fermi_level": "the conduction band's bottom", "reaction": "As_C(0) + O_C(-2) → As_C–O_C(-1) + e⁻", "binding_eV": {"HSE06": 5.29}}], "between_neutral_defects_in_HSE06": {"binding_eV": {"HSE06": 4.76}, "with_their_carriers_in_the_crystal": []}}, "stable_charges_in_HSE06": [2, 1, 0, -1], "charge_transition_levels": [{"transition": "(+2/+1)", "above_valence_band_eV": {"HSE06": 0.42, "r2SCAN": 0.05, "r2SCAN_in_the_large_cell": 0.01}, "below_conduction_band_in_HSE06_eV": 4.88}, {"transition": "(+1/0)", "above_valence_band_eV": {"HSE06": 1.86, "r2SCAN": 1.22, "r2SCAN_in_the_large_cell": 1.24}, "below_conduction_band_in_HSE06_eV": 3.44}, {"transition": "(0/-1)", "above_valence_band_eV": {"HSE06": 3.46, "r2SCAN": 2.97, "r2SCAN_in_the_large_cell": 2.94}, "below_conduction_band_in_HSE06_eV": 1.84}], "parts_alone": {"As_C": {"stable_charges_in_HSE06": [1, 0], "charge_transition_levels": [{"transition": "(+1/0)", "above_valence_band_eV": {"HSE06": 5.09, "r2SCAN": 4.33, "r2SCAN_in_the_large_cell": 4.23}, "below_conduction_band_in_HSE06_eV": 0.21}]}, "O_C": {"stable_charges_in_HSE06": [2, 1, 0, -1, -2], "charge_transition_levels": [{"transition": "(+2/+1)", "above_valence_band_eV": {"HSE06": 0.33, "r2SCAN": -0.09, "r2SCAN_in_the_large_cell": -0.11}, "below_conduction_band_in_HSE06_eV": 4.97}, {"transition": "(+1/0)", "above_valence_band_eV": {"HSE06": 2.07, "r2SCAN": 1.52, "r2SCAN_in_the_large_cell": 1.51}, "below_conduction_band_in_HSE06_eV": 3.23}, {"transition": "(0/-1)", "above_valence_band_eV": {"HSE06": 4.11, "r2SCAN": 3.53, "r2SCAN_in_the_large_cell": 3.51}, "below_conduction_band_in_HSE06_eV": 1.19}, {"transition": "(-1/-2)", "above_valence_band_eV": {"HSE06": 5.18, "r2SCAN": 4.61, "r2SCAN_in_the_large_cell": 4.56}, "below_conduction_band_in_HSE06_eV": 0.12}]}}, "states": [{"method": "HSE06, with r²SCAN's change to the finer mesh in its energy", "charge": 3, "stable_for_fermi_levels_eV": null, "net_spin_μB": 0, "structure": "One As lies on a 4-fold site of C, with 3 C at 1.76 Å and 1 O at 1.77 Å. One O lies on a 4-fold site of C, with 3 C at 1.57 to 1.91 Å and 1 As at 1.77 Å. Those two atoms are 1.77 Å apart.", "energy_eV": {"HSE06": -4910.387}, "of_which_Kumagai_Oba_correction_eV": 3.201}, {"method": "HSE06, with r²SCAN's change to the finer mesh in its energy", "charge": 2, "stable_for_fermi_levels_eV": [0.0, 0.42], "net_spin_μB": 1, "structure": "One As lies on a 4-fold site of C, with 1 O at 1.74 Å and 3 C at 1.76 to 1.77 Å. One O lies 0.36 Å from a 4-fold site of C, with 2 C at 1.50 Å and 1 As at 1.74 Å. Those two atoms are 1.74 Å apart. Its largest moments, in μB, are 0.62 on C and 0.10 on O.", "energy_eV": {"HSE06": -4910.993}, "of_which_Kumagai_Oba_correction_eV": 1.567, "nearest_atoms": ["As -0.43 0.63 -0.43", "O 0.43 -0.63 0.43", "C 1.39 -1.30 -0.51", "C -0.51 -1.30 1.39", "C 0.62 1.63 -1.43", "C -1.44 1.63 0.62", "C -1.44 -0.41 -1.44", "C 1.50 0.83 1.50"]}, {"method": "HSE06, with r²SCAN's change to the finer mesh in its energy", "charge": 1, "stable_for_fermi_levels_eV": [0.42, 1.86], "net_spin_μB": 0, "structure": "One As lies 0.32 Å from a 4-fold site of C, with 1 O at 1.77 Å and 4 C at 1.78 to 2.19 Å. One O lies 0.63 Å from a 4-fold site of C, with 2 C at 1.41 Å and 1 As at 1.77 Å. Those two atoms are 1.77 Å apart.", "energy_eV": {"HSE06": -4910.571}, "of_which_Kumagai_Oba_correction_eV": 0.473, "nearest_atoms": ["As -0.31 0.77 -0.31", "O 0.31 -0.77 0.31", "C -0.60 -1.25 1.29", "C 1.29 -1.25 -0.60", "C 0.51 1.77 -1.53", "C -1.53 1.77 0.51", "C -1.45 -0.24 -1.45"], "next_state_found": {"method": "HSE06", "higher_by_eV": {"HSE06": 0.78}, "net_spin_μB": 2, "structure": "One As lies on a 4-fold site of C, with 1 O at 1.68 Å and 3 C at 1.78 Å. One O lies 0.42 Å from a 4-fold site of C, with 1 C at 1.35 Å and 1 As at 1.68 Å. Those two atoms are 1.68 Å apart. Its largest moments, in μB, are 0.63 on C, 0.63 on C and 0.21 on O."}}, {"method": "HSE06, with r²SCAN's change to the finer mesh in its energy", "charge": 0, "stable_for_fermi_levels_eV": [1.86, 3.46], "net_spin_μB": 1, "structure": "One O lies 0.80 Å from a 4-fold site of C, with 2 C at 1.27 to 1.32 Å. One As lies 0.45 Å from a 4-fold site of C, with 6 C at 1.88 to 2.27 Å and 1 O at 2.35 Å. A 4-fold site of C is empty, 1.42 Å from the O and 1.09 Å from the As. Those two atoms are 2.35 Å apart. Of the host's other atoms, these have drawn apart: C–C from 1.54 to 2.29 Å. Its largest moments, in μB, are 0.36 on C and 0.30 on C.", "energy_eV": {"HSE06": -4908.707}, "of_which_Kumagai_Oba_correction_eV": 0, "nearest_atoms": ["O -0.15 0.87 -0.87", "As 0.41 -0.74 0.75", "C 1.04 0.55 -0.56", "C -0.46 1.78 -1.78", "C -1.19 0.79 1.12", "C -1.20 -1.13 -0.81", "C 1.62 -0.02 2.00", "C 1.61 -2.00 0.02", "C -0.37 -1.96 1.96", "C -1.24 0.79 -2.63", "C -1.24 2.62 -0.79"], "next_state_found": {"method": "HSE06", "higher_by_eV": {"HSE06": 0.54}, "net_spin_μB": 1, "structure": "One O lies 0.67 Å from a 4-fold site of C, with 1 C at 1.30 Å and 1 As at 1.69 Å. One As lies 0.39 Å from a 4-fold site of C, with 1 O at 1.69 Å and 4 C at 1.81 to 2.16 Å. Those two atoms are 1.69 Å apart. Its largest moments, in μB, are 0.60 on C and 0.10 on O."}}, {"method": "HSE06, with r²SCAN's change to the finer mesh in its energy", "charge": -1, "stable_for_fermi_levels_eV": [3.46, 5.3], "net_spin_μB": 0, "structure": "One O lies 0.76 Å from a 4-fold site of C, with 1 C at 1.25 Å and 1 As at 1.68 Å. One As lies 0.56 Å from a 4-fold site of C, with 1 O at 1.68 Å and 5 C at 1.83 to 2.11 Å. Those two atoms are 1.68 Å apart.", "energy_eV": {"HSE06": -4905.245}, "of_which_Kumagai_Oba_correction_eV": 0.153, "nearest_atoms": ["O -0.59 0.08 -0.59", "As 0.59 -0.08 0.59", "C -1.22 -0.81 -1.21", "C 1.81 0.52 1.81", "C -0.20 -1.45 1.72", "C 1.72 -1.45 -0.19", "C -1.98 0.25 -1.98", "C 1.03 1.30 -0.94", "C -0.94 1.30 1.04"]}, {"method": "HSE06, with r²SCAN's change to the finer mesh in its energy", "charge": -2, "stable_for_fermi_levels_eV": null, "net_spin_μB": 1, "structure": "One O lies 0.77 Å from a 4-fold site of C, with 1 C at 1.25 Å and 1 As at 1.69 Å. One As lies 0.55 Å from a 4-fold site of C, with 1 O at 1.69 Å and 5 C at 1.85 to 2.15 Å. Those two atoms are 1.69 Å apart. Its largest moments, in μB, are 0.10 on As.", "energy_eV": {"HSE06": -4898.928}, "of_which_Kumagai_Oba_correction_eV": 0.806}], "search": {"charges_tried": [-3, -2, -1, 0, 1, 2, 3, 4, 5], "r2SCAN_relaxations_in_the_small_cell": 349, "r2SCAN_relaxations_in_the_main_cell": 32, "HSE06_relaxations": 15}, "host_crystal": {"lattice": "relaxed in r²SCAN", "primitive_cell_Å": ["0.0000 1.7800 -1.7800", "-1.7800 -1.7800 0.0000", "0.0000 1.7800 1.7800"], "atoms_Å": ["C -1.3350 0.4450 -1.3350", "C -0.4450 1.3350 1.3350"], "static_permittivity_in_r2SCAN_xx_yy_zz": [5.8, 5.8, 5.8], "supercells": {"small": {"atoms": 96, "nearest_image_Å": 8.7}, "main": {"atoms": 216, "nearest_image_Å": 10.7, "matrix": [[-3, 0, 3], [-3, 0, -3], [-3, -6, -3]], "k_point": [0.23, -0.23, -0.25]}, "large": {"atoms": 512, "nearest_image_Å": 14.2}}}, "notes_on_the_results": {"notes_with_values_in_HSE06_unless_they_name_another_method": ["As_C–O_C(0) has rearranged so that its parts' sites are 2.52 Å apart, against 1.54 Å for the nearest such sites, so its binding and levels aren't those of a plain pair on nearest sites.", "As_C–O_C(-1) was, in r²SCAN, 1.51 eV lower with its parts further apart, which isn't counted.", "As_C–O_C(-1) was, in HSE06, 1.58 eV lower with its parts further apart, which isn't counted.", "O_C(0) has another spin within 0.1 eV, so its spin is undecided."]}, "run_times": ["search of many r²SCAN relaxations, four at a time, in the small cell, 13 runs (96 atoms): 217 to 663 s each on 16 vCPUs (AMD EPYC).", "r²SCAN relaxation, in the main cell, 36 runs: 29 to 166 s each on 8 vCPUs (AMD EPYC, Intel Xeon).", "HSE06 band edges, in the primitive cell (2 atoms): 8 s on 32 vCPUs (AMD EPYC).", "r²SCAN band edges, in the primitive cell, 2 runs (2 atoms): 6 to 27 s each on 32 vCPUs (AMD EPYC).", "HSE06 relaxation, in the main cell, 16 runs: 4 to 15 s each on one H100.", "r²SCAN single point, in the main cell on 2×2×2 k-points, 18 runs: 36 to 99 s each on 16 vCPUs (AMD EPYC, Intel Xeon).", "r²SCAN single point, in the main cell, 6 runs: 25 to 50 s each on 8 vCPUs (AMD EPYC).", "r²SCAN relaxation, in the large cell: 44 s on 32 vCPUs (AMD EPYC).", "r²SCAN relaxation, in the large cell, 5 runs: 6 to 8 s each on one H100."]}